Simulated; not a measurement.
{"material": "amorphous SiO₂/largely crystalline HfO₂ with an oxide layer of 75% Zr and 25% Pm", "family": "dipole layers between amorphous silica and largely crystalline hafnia", "design": {"dopant": "Zr", "codopant": "Pm", "share": 25}, "added_cations_1e14_per_cm2": {"Pm": 1.81, "Zr": 5.44}, "method": "Learned potentials made this structure. NEP89 quenched the two films, and PET-MAD relaxed them, and then, with every mass set to 25 u, melted the middle of the stack at 5000 K, held it at 3200 K for 4.5 ps, cooled it to 1400 K in 9 ps and then to 100 K, and relaxed it. r²SCAN in our DFT code at 500 eV (PAW, Γ point, dipole correction) then relaxed it for up to 12 steps, towards 0.12 eV/Å. Atoms tagged 0 stayed where the potentials put them, and those tagged 2 moved as one body. The undoped stacks' and crystalline oxides' values were calculated beforehand in our DFT code, with the same PAW files. A threshold shift is the vacuum step of a blank, which is the same stack with a layer of HfO₂, less this stack's. The learned potential is poor for open 4f shells, so it melted La in place of Pm, and only the DFT relaxation tells the two apart. There Pm is trivalent, with its 4f electrons held in the core, so their levels are left out of the gap.", "check_against_measurements": "This method missed its check: for six elements, differences between mean shifts were 0.32 V off, where 0.25 was allowed and predicting no change gives 0.44. That supports a large change's direction, and not its size. The other quantities are unchecked. No measured shift was compared for Pm. No measured shift was compared for Zr.", "limits": "There is no silicon channel, gate metal or fixed charge, and the layer was put at the interface by hand. The potentials have no explicit long-range electrostatics. PET-MAD's energies favour large dipoles more than r²SCAN's do, so it probably exaggerates differences between layers. The slab's free faces can set its gap. The melt's height is fixed by an assumed volume for each oxide, which the added thickness mostly repeats.", "note": "This is one small glass. Its step scatters from glass to glass by 0.6 to 1.2 V, depending on the layer, so only the mean of many is a prediction. A state's shares are as our DFT code divides it among the atoms, and another division would give other shares.", "caution": "Some of these results are doubtful; see the notes after them.", "zero_of_the_shifts": "The blank only adds HfO₂ to HfO₂, which should shift nothing, yet its vacuum step lies 0.26 ± 0.05 V from that of the stack with no layer, for an unknown cause. So the zero of these shifts is unsure by about that much, and those from the blank were mostly more negative than the measured ones. This layer's mean shift is negative from the blank and positive from the stack with no layer, so the calculation doesn't show which way it moves a threshold.", "threshold_shift_of_all_cells_V": {"mean": -0.224, "standard_error": 0.069, "cells": 126, "mean_from_the_stack_with_no_layer": 0.037}, "r2SCAN": {"vacuum_step_hafnia_less_silica_eV": -1.464, "slab_gap_eV": 4.271, "highest_filled_state_shares": {"Si": 0.0, "O": 0.94, "Hf": 0.02, "Pm": 0.03, "Zr": 0.01}, "lowest_empty_state_shares": {"Si": 0.0, "O": 0.41, "Hf": 0.45, "Pm": 0.02, "Zr": 0.12}, "threshold_shift_V": -0.08, "largest_force_left_eV_per_angstrom": 0.79, "dopants": {"Pm": {"effective_coordination_number": 5.28, "oxygen_bond_angstrom": 2.355, "share_of_its_oxygens_on_Si": 0.18, "share_of_its_oxygens_on_Hf": 0.73}, "Zr": {"effective_coordination_number": 5.75, "oxygen_bond_angstrom": 2.088, "share_of_its_oxygens_on_Si": 0.11, "share_of_its_oxygens_on_Hf": 0.82}}, "Si_O_Si_bridges": 45, "oxygens_on_one_Si": 6, "O_O_bonds": 0}, "structure_from_the_learned_potentials": {"cell_angstrom": [10.5, 10.5, 29.0], "elements": "Si O Si Si Si O O O O Si O O Si O O O O O Si O O Si O O Si Si O Si O Si O O O O Si O O Si O Si O O O Si Si O Si Si Si O Si O O O Si O O O O O O O O Si O O O O O Si O O Hf O Hf O O O O O O Hf O O O Hf Hf O Hf O O Hf Hf Hf O O Hf O Hf O O Hf Hf Hf O Hf O O O Hf O O Hf Hf Hf O O O O O O Hf O O Hf O O O O O O O O O O Hf O O Hf Hf O O O O O O Pm Zr O Pm O O O Zr O O O O O Zr Zr O Zr O O O Zr", "tags": "00001001110001000001110011011001110110111000011011000011100110111100100022121212221221212222211121112112212222112212212112211122222111111211111111111111111111111111111", "positions_angstrom": [[8.664, 9.329, 6.135], [10.185, 8.838, 6.074], [7.684, 6.596, 5.988], [7.259, 2.282, 8.414], [7.978, 8.849, 11.454], [2.057, 10.131, 6.056], [5.978, 1.662, 7.62], [2.582, 5.468, 11.117], [4.254, 7.409, 11.852], [2.858, 2.372, 8.989], [9.453, 3.037, 5.141], [3.985, 9.291, 7.531], [4.941, 5.082, 6.161], [10.407, 0.146, 9.506], [10.035, 4.465, 7.39], [1.264, 8.725, 8.12], [8.048, 9.364, 7.655], [1.68, 3.224, 8.187], [7.469, 8.053, 8.455], [0.147, 5.459, 15.242], [3.584, 7.33, 9.399], [3.517, 0.109, 10.722], [6.226, 5.941, 5.645], [8.746, 0.332, 5.525], [5.284, 4.405, 9.09], [3.856, 6.38, 10.702], [8.416, 2.32, 7.299], [9.216, 0.882, 10.386], [4.154, 3.28, 9.141], [5.539, 1.998, 6.074], [4.389, 0.881, 5.804], [0.16, 6.078, 12.112], [0.214, 8.254, 10.681], [7.896, 1.333, 9.557], [3.386, 0.126, 6.846], [2.91, 1.619, 10.462], [0.442, 4.84, 9.836], [2.026, 5.938, 6.009], [8.744, 10.25, 11.424], [5.792, 10.497, 12.798], [6.755, 3.702, 9.039], [6.88, 1.986, 5.152], [7.811, 8.13, 5.387], [4.512, 8.522, 8.832], [0.859, 4.606, 8.304], [0.608, 1.216, 13.292], [10.348, 2.505, 12.721], [1.22, 8.806, 6.498], [1.045, 4.986, 11.338], [5.111, 5.387, 10.362], [9.922, 4.499, 5.761], [8.8, 5.603, 5.366], [1.813, 5.718, 7.61], [5.887, 7.891, 8.314], [10.478, 7.672, 12.203], [9.654, 2.15, 11.272], [6.494, 9.226, 11.997], [4.932, 5.23, 7.765], [3.539, 5.602, 5.543], [2.207, 9.687, 10.516], [6.589, 1.367, 12.993], [0.9, 5.006, 5.245], [4.664, 9.807, 9.866], [0.892, 9.322, 9.635], [7.874, 8.116, 10.014], [8.851, 7.931, 12.495], [4.967, 3.49, 5.85], [1.839, 7.519, 5.756], [0.881, 8.121, 13.487], [8.409, 1.913, 5.728], [7.998, 6.759, 7.603], [3.024, 1.074, 8.089], [6.246, 5.248, 22.333], [7.358, 3.498, 22.042], [4.539, 10.438, 19.746], [10.079, 10.496, 21.845], [0.827, 5.21, 20.217], [7.688, 1.749, 23.856], [3.442, 6.3, 14.25], [4.88, 1.746, 23.808], [10.078, 3.491, 21.841], [3.582, 10.496, 23.432], [0.975, 10.492, 18.186], [2.11, 10.495, 22.04], [7.36, 0.001, 22.043], [1.64, 6.756, 15.167], [0.994, 1.746, 22.322], [3.516, 10.0, 17.849], [0.996, 8.746, 22.324], [2.438, 8.747, 23.854], [2.437, 1.748, 23.848], [8.834, 3.496, 23.43], [0.996, 5.244, 22.323], [10.029, 3.643, 19.742], [5.901, 0.105, 18.202], [3.45, 8.71, 20.063], [6.247, 8.75, 22.331], [8.193, 7.128, 18.201], [7.347, 9.008, 18.563], [6.031, 5.391, 20.1], [4.83, 10.499, 21.848], [4.548, 6.921, 19.793], [9.798, 7.011, 19.717], [8.833, 10.498, 23.431], [7.69, 5.247, 23.859], [2.107, 5.254, 18.382], [10.132, 1.747, 23.801], [4.88, 5.247, 23.807], [2.108, 6.996, 22.041], [6.244, 1.749, 22.332], [0.884, 2.071, 16.215], [8.384, 4.86, 16.662], [3.582, 6.995, 23.433], [3.58, 3.496, 23.432], [10.119, 10.452, 19.69], [10.077, 6.995, 21.841], [4.88, 8.746, 23.804], [0.372, 1.803, 20.149], [2.437, 5.246, 23.853], [5.96, 6.657, 14.606], [5.879, 1.711, 20.236], [8.836, 6.996, 23.432], [7.69, 8.752, 23.858], [8.495, 0.265, 18.448], [4.511, 3.262, 19.669], [3.32, 7.017, 18.208], [4.829, 6.996, 21.848], [10.132, 5.244, 23.798], [4.829, 3.496, 21.849], [2.109, 3.498, 22.036], [10.132, 8.741, 23.8], [8.767, 5.29, 19.907], [0.79, 8.754, 20.141], [6.003, 8.599, 20.014], [8.42, 2.31, 16.234], [7.172, 1.747, 17.802], [0.375, 4.044, 17.921], [7.358, 7.0, 22.048], [10.042, 3.664, 16.056], [4.724, 5.339, 15.678], [1.28, 8.358, 16.283], [6.216, 1.254, 15.943], [4.241, 0.142, 12.214], [3.556, 8.863, 15.081], [2.712, 5.405, 16.387], [9.247, 3.052, 13.866], [1.56, 10.368, 14.77], [7.156, 2.485, 14.598], [8.327, 3.06, 18.857], [7.929, 6.934, 15.81], [5.663, 9.738, 14.223], [3.377, 1.035, 15.898], [3.512, 5.134, 19.904], [2.337, 1.558, 17.552], [5.789, 3.865, 14.878], [0.709, 6.891, 18.308], [8.832, 8.805, 19.974], [3.351, 1.528, 19.602], [6.652, 8.741, 16.656], [1.998, 8.607, 18.388], [4.942, 10.132, 16.219], [3.067, 3.406, 18.087], [4.661, 7.86, 13.716], [5.862, 5.935, 17.2], [5.872, 3.346, 18.135], [0.926, 3.671, 12.265], [7.291, 4.958, 18.461]]}, "structure_after_r2SCAN": {"cell_angstrom": [10.5, 10.5, 29.0], "elements": "Si O Si Si Si O O O O Si O O Si O O O O O Si O O Si O O Si Si O Si O Si O O O O Si O O Si O Si O O O Si Si O Si Si Si O Si O O O Si O O O O O O O O Si O O O O O Si O O Hf O Hf O O O O O O Hf O O O Hf Hf O Hf O O Hf Hf Hf O O Hf O Hf O O Hf Hf Hf O Hf O O O Hf O O Hf Hf Hf O O O O O O Hf O O Hf O O O O O O O O O O Hf O O Hf Hf O O O O O O Pm Zr O Pm O O O Zr O O O O O Zr Zr O Zr O O O Zr", "tags": "00001001110001000001110011011001110110111000011011000011100110111100100022121212221221212222211121112112212222112212212112211122222111111211111111111111111111111111111", "positions_angstrom": [[8.664, 9.329, 6.135], [10.185, 8.838, 6.074], [7.684, 6.596, 5.988], [7.259, 2.282, 8.414], [7.926, 8.924, 11.427], [2.057, 10.131, 6.056], [5.978, 1.662, 7.62], [2.608, 5.487, 11.084], [4.333, 7.385, 11.812], [2.842, 2.368, 8.989], [9.453, 3.037, 5.141], [3.985, 9.291, 7.531], [4.941, 5.082, 6.161], [10.366, 0.086, 9.415], [10.035, 4.465, 7.39], [1.264, 8.725, 8.12], [8.048, 9.364, 7.655], [1.68, 3.224, 8.187], [7.469, 8.053, 8.455], [-0.628, 5.438, 15.116], [3.587, 7.314, 9.37], [3.426, 0.099, 10.716], [6.226, 5.941, 5.645], [8.746, 0.332, 5.525], [5.281, 4.386, 9.08], [3.89, 6.372, 10.664], [8.416, 2.32, 7.299], [9.233, 0.858, 10.324], [4.149, 3.263, 9.152], [5.539, 1.998, 6.074], [4.389, 0.881, 5.804], [0.224, 6.036, 12.18], [0.143, 8.144, 10.563], [7.872, 1.304, 9.55], [3.386, 0.126, 6.846], [2.817, 1.604, 10.436], [0.438, 4.904, 9.823], [2.026, 5.938, 6.009], [8.834, 10.242, 11.422], [5.669, 10.551, 12.805], [6.759, 3.7, 9.029], [6.88, 1.986, 5.152], [7.811, 8.13, 5.387], [4.512, 8.522, 8.832], [0.859, 4.606, 8.304], [0.778, 1.05, 12.965], [10.52, 2.386, 12.539], [1.22, 8.806, 6.498], [1.09, 4.972, 11.304], [5.14, 5.371, 10.348], [9.922, 4.499, 5.761], [8.8, 5.603, 5.366], [1.813, 5.718, 7.61], [5.887, 7.891, 8.314], [10.342, 7.623, 12.077], [9.764, 2.157, 11.093], [6.493, 9.422, 11.935], [4.932, 5.23, 7.765], [3.539, 5.602, 5.543], [2.127, 9.649, 10.535], [6.346, 1.467, 13.136], [0.9, 5.006, 5.245], [4.588, 9.797, 9.871], [0.849, 9.284, 9.61], [7.832, 8.168, 10.004], [8.718, 7.84, 12.382], [4.967, 3.49, 5.85], [1.839, 7.519, 5.756], [0.642, 8.179, 13.359], [8.409, 1.913, 5.728], [7.998, 6.759, 7.603], [3.024, 1.074, 8.089], [5.921, 4.804, 21.943], [7.032, 3.054, 21.653], [4.174, 9.968, 19.375], [9.754, 10.052, 21.455], [0.454, 4.786, 19.836], [7.363, 1.305, 23.467], [3.056, 6.369, 14.221], [4.554, 1.302, 23.419], [9.753, 3.047, 21.451], [3.256, 10.051, 23.042], [0.503, 10.021, 17.802], [1.784, 10.051, 21.65], [7.034, -0.444, 21.653], [1.061, 6.481, 14.85], [0.669, 1.301, 21.932], [3.026, 9.78, 17.565], [0.671, 8.301, 21.934], [2.112, 8.302, 23.464], [2.111, 1.304, 23.458], [8.508, 3.052, 23.04], [0.67, 4.8, 21.933], [9.632, 3.229, 19.386], [5.503, -0.457, 17.799], [3.112, 8.232, 19.588], [5.921, 8.306, 21.941], [7.908, 6.552, 17.8], [7.053, 8.566, 18.115], [5.672, 4.86, 19.824], [4.505, 10.054, 21.459], [4.27, 6.47, 19.261], [9.452, 6.557, 19.361], [8.508, 10.054, 23.042], [7.365, 4.803, 23.469], [1.645, 4.886, 18.018], [9.806, 1.302, 23.411], [4.555, 4.803, 23.417], [1.783, 6.551, 21.651], [5.918, 1.305, 21.942], [0.388, 1.64, 16.012], [7.496, 4.319, 15.977], [3.257, 6.551, 23.043], [3.254, 3.051, 23.042], [9.739, 10.017, 19.336], [9.751, 6.55, 21.451], [4.554, 8.301, 23.414], [0.072, 1.393, 19.701], [2.112, 4.801, 23.463], [5.571, 6.526, 14.718], [5.636, 1.279, 19.74], [8.51, 6.552, 23.042], [7.364, 8.308, 23.468], [8.062, -0.086, 18.266], [4.112, 2.944, 19.341], [2.923, 6.595, 17.657], [4.503, 6.552, 21.458], [9.806, 4.8, 23.408], [4.503, 3.052, 21.459], [1.784, 3.053, 21.646], [9.806, 8.297, 23.41], [8.379, 4.878, 19.643], [0.456, 8.334, 19.792], [5.673, 8.166, 19.625], [8.027, 1.944, 16.04], [6.69, 1.365, 17.751], [-0.127, 3.742, 17.568], [7.033, 6.555, 21.658], [9.594, 3.212, 15.703], [4.121, 5.354, 15.729], [0.94, 8.043, 15.981], [5.64, 1.287, 15.915], [4.152, 0.184, 12.175], [3.19, 8.959, 14.82], [2.017, 4.965, 15.959], [9.472, 2.885, 13.704], [1.155, 10.175, 14.643], [6.513, 2.675, 14.808], [7.899, 2.734, 18.568], [7.833, 6.547, 15.442], [5.455, 9.661, 14.147], [2.902, 0.941, 15.735], [3.127, 4.811, 19.516], [1.823, 1.203, 17.437], [4.881, 3.795, 14.914], [0.33, 6.524, 17.942], [8.507, 8.332, 19.535], [3.048, 1.143, 19.358], [6.949, 8.505, 16.168], [1.621, 8.209, 18.022], [4.409, 10.167, 15.937], [2.574, 3.044, 17.86], [4.42, 7.788, 13.72], [5.291, 5.828, 17.444], [5.439, 3.076, 17.841], [1.058, 3.618, 12.156], [6.9, 4.628, 18.182]]}, "notes_on_the_results": {"known_limit": "Where our DFT code holds a lanthanide's 4f shell in the core, it uses pslibrary's PAW files with an added f projector. That projector was set by agreement with VASP, so a repeat in VASP isn't wholly independent. "}, "run_times": ["melt and quench of 2 cells with the learned potential PET-MAD, 64 runs (167 atoms): 2,367 to 5,759 s each on 4 vCPUs (AMD EPYC, Intel Xeon).", "r²SCAN relaxation in our DFT code, 127 runs (167 atoms): 127 to 958 s each on 16 vCPUs (AMD EPYC, Intel Xeon).", "HSE06 single point in our DFT code, 4 runs (167 atoms): 510 to 1,216 s each on 16 vCPUs (AMD EPYC, Intel Xeon)."]}